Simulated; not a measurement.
{"material": "amorphous SiO₂/largely crystalline HfO₂ with an oxide layer of 75% Gd and 25% Mg", "family": "dipole layers between amorphous silica and largely crystalline hafnia", "design": {"dopant": "Gd", "codopant": "Mg", "share": 25}, "added_cations_1e14_per_cm2": {"Gd": 5.44, "Mg": 1.81}, "method": "Learned potentials made this structure. NEP89 quenched the two films, and PET-MAD relaxed them, and then, with every mass set to 25 u, melted the middle of the stack at 5000 K, held it at 3200 K for 4.5 ps, cooled it to 1400 K in 9 ps and then to 100 K, and relaxed it. r²SCAN in VASP at 420 eV (PAW, Γ point, dipole correction) then relaxed it for up to 12 steps, towards 0.12 eV/Å. Atoms tagged 0 stayed where the potentials put them, and those tagged 2 moved as one body. A threshold shift is the vacuum step of a blank, which is the same stack with a layer of HfO₂, less this stack's. The learned potential is poor for open 4f shells, so it melted Y in place of Gd, and only the DFT relaxation tells the two apart. There Gd is trivalent, with its 4f electrons held in the core, so their levels are left out of the gap. Our DFT code has no PAW file of Eu, Gd or Yb with 4f in the core, so VASP calculated these cells. The undoped ones are our DFT code's.", "check_against_measurements": "This method missed its check: for six elements, differences between mean shifts were 0.32 V off, where 0.25 was allowed and predicting no change gives 0.44. That supports a large change's direction, and not its size. The other quantities are unchecked. Measured with Gd alone, in other stacks: about −0.35 V from a cap of unknown dose, though +0.11 V without the gate's silicon overlayer (Caraveo-Frescas et al., Applied Physics Letters, 2012).", "limits": "There is no silicon channel, gate metal or fixed charge, and the layer was put at the interface by hand. The potentials have no explicit long-range electrostatics. PET-MAD's energies favour large dipoles more than r²SCAN's do, so it probably exaggerates differences between layers. The slab's free faces can set its gap. The melt's height is fixed by an assumed volume for each oxide, which the added thickness mostly repeats.", "note": "This is one small glass. Its step scatters from glass to glass by 0.6 to 1.2 V, depending on the layer, so only the mean of many is a prediction. A state's shares are of its weight inside VASP's PAW spheres, and another division would give other shares.", "zero_of_the_shifts": "The blank only adds HfO₂ to HfO₂, which should shift nothing, yet its vacuum step lies 0.26 ± 0.05 V from that of the stack with no layer, for an unknown cause. So the zero of these shifts is unsure by about that much, and those from the blank were mostly more negative than the measured ones.", "threshold_shift_of_all_cells_V": {"mean": -0.456, "standard_error": 0.075, "cells": 126, "mean_from_the_stack_with_no_layer": -0.186}, "r2SCAN": {"vacuum_step_hafnia_less_silica_eV": -1.791, "slab_gap_eV": 3.957, "highest_filled_state_shares": {"O": 0.92, "Si": 0.0, "Hf": 0.0, "Gd": 0.08, "Mg": 0.0}, "lowest_empty_state_shares": {"O": 0.13, "Si": 0.0, "Hf": 0.85, "Gd": 0.01, "Mg": 0.0}, "threshold_shift_V": 0.764, "largest_force_left_eV_per_angstrom": 0.099, "dopants": {"Gd": {"effective_coordination_number": 5.2, "oxygen_bond_angstrom": 2.284, "share_of_its_oxygens_on_Si": 0.4, "share_of_its_oxygens_on_Hf": 0.63}, "Mg": {"effective_coordination_number": 3.9, "oxygen_bond_angstrom": 2.0, "share_of_its_oxygens_on_Si": 0.38, "share_of_its_oxygens_on_Hf": 0.62}}, "Si_O_Si_bridges": 42, "oxygens_on_one_Si": 12, "O_O_bonds": 0}, "structure_from_the_learned_potentials": {"cell_angstrom": [10.5, 10.5, 29.0], "elements": "O Si O Si O O O O O O Si O Si O O O O Si O Si O O O Si O O Si O O O O Si Si Si O O Si O Si O O O O O O O Si Si Si O Si O Si Si O Si O O O O Si O Si Si O O O O O O Si O O Hf O O O O O O O Hf O O Hf O O Hf Hf Hf Hf O O O O O Hf O O O O O Hf O Hf Hf Hf O Hf O Hf Hf O O O Hf O Hf Hf O O O O Hf O O O O O O Hf O O Hf O O Hf O O Hf Hf O O O Gd Mg Mg O O O Gd O O O O Gd Gd O Gd O Gd O O", "tags": "1000110001011011010110111001100111110001110011100010011110000100000001001121121222111222111222112121122121211221121121122122122221122211211222111111111111111111111", "positions_angstrom": [[1.465, 2.72, 10.566], [8.499, 0.38, 6.441], [6.005, 5.307, 8.033], [9.253, 5.872, 6.976], [7.619, 4.299, 12.574], [6.943, 3.611, 9.96], [2.183, 1.842, 8.222], [8.112, 10.235, 7.884], [0.698, 2.908, 6.301], [6.082, 9.029, 9.25], [9.8, 2.844, 7.148], [10.34, 7.389, 10.756], [0.985, 1.735, 9.358], [5.594, 0.103, 7.415], [3.239, 1.464, 12.268], [5.271, 3.271, 15.037], [1.512, 9.627, 7.89], [6.514, 8.526, 10.708], [10.091, 1.973, 8.485], [9.08, 6.852, 9.886], [4.42, 4.209, 9.843], [7.318, 10.379, 5.429], [6.717, 0.97, 9.783], [4.59, 5.122, 11.191], [6.276, 1.533, 12.386], [7.854, 5.862, 6.144], [1.434, 7.113, 6.127], [9.997, 9.506, 12.238], [2.886, 8.376, 9.826], [1.994, 0.681, 5.861], [9.397, 4.352, 7.515], [10.108, 7.888, 12.351], [10.268, 0.44, 11.604], [1.866, 2.322, 12.146], [8.718, 7.279, 12.911], [5.092, 8.19, 11.418], [5.011, 2.874, 6.226], [5.503, 6.865, 5.926], [4.252, 7.87, 5.934], [6.908, 9.76, 11.712], [0.746, 7.513, 13.411], [0.561, 0.37, 10.171], [9.069, 6.907, 8.239], [4.816, 9.271, 5.218], [7.815, 7.698, 10.399], [3.42, 6.247, 11.296], [7.417, 4.763, 11.028], [2.5, 8.381, 8.282], [2.096, 2.129, 6.617], [8.59, 2.023, 6.419], [3.477, 7.86, 11.229], [5.71, 4.23, 5.645], [5.738, 3.947, 8.909], [9.898, 3.614, 15.847], [8.808, 1.166, 11.406], [7.248, 0.835, 11.322], [1.896, 3.624, 13.078], [1.685, 7.072, 7.746], [0.053, 6.23, 6.008], [9.991, 10.393, 6.135], [1.025, 9.971, 6.36], [8.774, 5.346, 10.403], [6.66, 10.376, 8.596], [6.28, 5.552, 6.432], [3.852, 8.416, 7.4], [5.303, 1.534, 5.344], [3.381, 3.003, 6.192], [5.571, 2.79, 7.771], [1.128, 8.597, 5.532], [0.64, 1.325, 12.619], [5.718, 0.02, 5.791], [2.946, 6.941, 5.441], [1.286, 7.885, 19.476], [9.729, 0.627, 19.611], [6.368, 9.203, 21.962], [5.469, 8.585, 17.25], [2.577, 5.776, 18.209], [6.366, 3.956, 21.964], [0.187, 0.808, 17.83], [8.119, 3.63, 23.775], [8.118, 8.881, 23.775], [4.616, 5.07, 22.257], [1.11, 7.942, 16.535], [1.168, 0.162, 20.16], [9.978, 4.159, 19.329], [9.867, 9.204, 21.959], [1.125, 1.188, 23.722], [8.117, 10.319, 22.249], [1.295, 5.949, 16.675], [3.082, 1.078, 19.641], [6.436, 4.088, 16.379], [9.87, 1.229, 21.768], [4.619, 1.188, 23.722], [2.864, 3.957, 21.964], [4.582, 2.536, 19.684], [8.414, 5.24, 20.074], [4.619, 10.318, 22.25], [4.832, 10.464, 20.182], [1.115, 3.628, 23.782], [3.03, 9.938, 18.426], [8.297, 3.643, 15.558], [6.368, 6.48, 21.772], [2.867, 7.734, 23.354], [5.038, 5.218, 17.422], [2.867, 2.481, 23.349], [3.577, 3.897, 18.373], [9.868, 2.483, 23.35], [10.119, 6.045, 18.13], [1.154, 9.43, 17.904], [1.113, 8.881, 23.776], [1.117, 5.068, 22.257], [9.684, 7.29, 19.607], [8.811, 2.42, 19.546], [2.87, 1.234, 21.762], [7.827, 10.493, 20.096], [3.006, 6.896, 19.797], [4.613, 3.628, 23.778], [6.15, 9.146, 19.074], [1.517, 1.988, 16.821], [9.87, 3.953, 21.963], [8.11, 1.191, 23.719], [10.358, 5.133, 15.345], [1.124, 6.44, 23.726], [1.116, 10.32, 22.249], [7.611, 7.691, 19.299], [2.872, 6.484, 21.77], [2.866, 9.208, 21.967], [9.867, 6.48, 21.772], [8.119, 6.44, 23.728], [0.957, 5.117, 20.229], [6.528, 1.824, 19.521], [6.366, 1.23, 21.763], [4.619, 8.878, 23.775], [6.368, 7.732, 23.354], [0.276, 2.414, 15.28], [6.705, 3.492, 18.318], [9.868, 7.736, 23.351], [4.302, 5.131, 20.078], [4.813, 7.688, 19.639], [6.365, 2.483, 23.347], [8.119, 5.07, 22.255], [4.618, 6.437, 23.732], [1.895, 2.728, 18.962], [2.357, 4.008, 16.429], [6.316, 5.843, 19.42], [6.062, 3.212, 13.22], [5.012, 6.901, 16.275], [6.105, 5.77, 11.026], [3.609, 1.957, 17.362], [3.065, 6.526, 15.348], [3.293, 4.422, 14.38], [1.989, 0.036, 16.136], [4.626, 4.339, 12.583], [2.926, 8.783, 12.406], [10.328, 3.558, 17.428], [2.206, 8.581, 14.557], [4.372, 10.494, 16.645], [6.676, 5.907, 15.496], [4.568, 10.391, 12.666], [9.764, 9.154, 18.794], [8.427, 5.686, 14.17], [4.252, 9.708, 14.638], [6.216, 0.55, 18.052]]}, "structure_after_r2SCAN": {"cell_angstrom": [10.5, 10.5, 29.0], "elements": "O Si O Si O O O O O O Si O Si O O O O Si O Si O O O Si O O Si O O O O Si Si Si O O Si O Si O O O O O O O Si Si Si O Si O Si Si O Si O O O O Si O Si Si O O O O O O Si O O Hf O O O O O O O Hf O O Hf O O Hf Hf Hf Hf O O O O O Hf O O O O O Hf O Hf Hf Hf O Hf O Hf Hf O O O Hf O Hf Hf O O O O Hf O O O O O O Hf O O Hf O O Hf O O Hf Hf O O O Gd Mg Mg O O O Gd O O O O Gd Gd O Gd O Gd O O", "tags": "1000110001011011010110111001100111110001110011100010011110000100000001001121121222111222111222112121122121211221121121122122122221122211211222111111111111111111111", "positions_angstrom": [[1.468, 2.694, 10.561], [8.499, 0.38, 6.441], [6.005, 5.307, 8.033], [9.253, 5.872, 6.976], [7.615, 4.263, 12.577], [6.94, 3.592, 9.955], [2.183, 1.842, 8.222], [8.112, 10.235, 7.884], [0.698, 2.908, 6.301], [6.07, 9.026, 9.239], [9.8, 2.844, 7.148], [10.303, 7.369, 10.753], [0.983, 1.717, 9.352], [5.594, 0.103, 7.415], [3.226, 1.498, 12.339], [5.249, 3.101, 15.017], [1.512, 9.627, 7.89], [6.488, 8.49, 10.688], [10.091, 1.973, 8.485], [9.057, 6.825, 9.876], [4.414, 4.184, 9.84], [7.318, 10.379, 5.429], [6.708, 0.95, 9.799], [4.579, 5.073, 11.201], [6.292, 1.479, 12.398], [7.854, 5.862, 6.144], [1.434, 7.113, 6.127], [10.08, 9.452, 12.274], [2.878, 8.349, 9.823], [1.994, 0.681, 5.861], [9.397, 4.352, 7.515], [10.055, 7.828, 12.347], [10.286, 0.384, 11.599], [1.834, 2.32, 12.145], [8.617, 7.292, 12.876], [5.059, 8.162, 11.395], [5.011, 2.874, 6.226], [5.503, 6.865, 5.926], [4.252, 7.87, 5.934], [6.904, 9.705, 11.703], [0.64, 7.327, 13.415], [0.575, 0.341, 10.161], [9.069, 6.907, 8.239], [4.816, 9.271, 5.218], [7.773, 7.651, 10.362], [3.409, 6.197, 11.293], [7.412, 4.731, 11.032], [2.5, 8.381, 8.282], [2.096, 2.129, 6.617], [8.59, 2.023, 6.419], [3.448, 7.806, 11.22], [5.71, 4.23, 5.645], [5.738, 3.947, 8.909], [9.814, 3.425, 15.8], [8.817, 1.076, 11.402], [7.253, 0.78, 11.328], [1.806, 3.638, 13.052], [1.685, 7.072, 7.746], [0.053, 6.23, 6.008], [9.991, 10.393, 6.135], [1.025, 9.971, 6.36], [8.762, 5.32, 10.398], [6.66, 10.376, 8.596], [6.28, 5.552, 6.432], [3.852, 8.416, 7.4], [5.303, 1.534, 5.344], [3.381, 3.003, 6.192], [5.571, 2.79, 7.771], [1.128, 8.597, 5.532], [0.634, 1.298, 12.603], [5.718, 0.02, 5.791], [2.946, 6.941, 5.441], [1.164, 7.652, 19.443], [9.598, 0.389, 19.565], [6.232, 8.973, 21.907], [5.384, 8.365, 17.258], [2.463, 5.567, 18.186], [6.23, 3.726, 21.909], [0.072, 0.588, 17.805], [7.983, 3.4, 23.72], [7.982, 8.651, 23.72], [4.48, 4.84, 22.202], [0.99, 7.747, 16.528], [1.033, -0.066, 20.119], [9.849, 3.934, 19.276], [9.731, 8.974, 21.904], [0.989, 0.958, 23.667], [7.981, 10.089, 22.194], [1.205, 5.771, 16.66], [2.954, 0.87, 19.616], [6.388, 3.915, 16.356], [9.734, 0.999, 21.713], [4.483, 0.958, 23.666], [2.728, 3.727, 21.909], [4.469, 2.308, 19.594], [8.302, 5.013, 20.034], [4.483, 10.088, 22.195], [4.701, 10.248, 20.143], [0.979, 3.398, 23.727], [2.892, 9.762, 18.394], [8.216, 3.476, 15.507], [6.232, 6.25, 21.718], [2.731, 7.504, 23.299], [4.918, 4.984, 17.369], [2.731, 2.251, 23.294], [3.446, 3.685, 18.305], [9.732, 2.253, 23.295], [9.999, 5.819, 18.096], [1.029, 9.222, 17.889], [0.977, 8.651, 23.721], [0.981, 4.838, 22.202], [9.576, 7.064, 19.575], [8.701, 2.188, 19.501], [2.734, 1.004, 21.707], [7.694, 10.274, 20.066], [2.895, 6.675, 19.764], [4.477, 3.398, 23.723], [6.044, 8.931, 19.07], [1.391, 1.768, 16.785], [9.734, 3.723, 21.908], [7.974, 0.961, 23.664], [10.303, 4.948, 15.34], [0.988, 6.21, 23.671], [0.98, 10.09, 22.194], [7.505, 7.492, 19.296], [2.736, 6.254, 21.715], [2.73, 8.978, 21.912], [9.731, 6.25, 21.717], [7.983, 6.21, 23.673], [0.822, 4.878, 20.183], [6.414, 1.616, 19.485], [6.23, 1.0, 21.708], [4.483, 8.648, 23.72], [6.232, 7.502, 23.299], [0.195, 2.22, 15.237], [6.614, 3.281, 18.282], [9.732, 7.506, 23.296], [4.16, 4.917, 20.037], [4.682, 7.484, 19.613], [6.229, 2.253, 23.292], [7.983, 4.84, 22.2], [4.482, 6.207, 23.677], [1.788, 2.497, 18.92], [2.236, 3.816, 16.426], [6.2, 5.622, 19.359], [6.08, 3.152, 13.218], [4.926, 6.704, 16.263], [6.093, 5.733, 11.042], [3.477, 1.786, 17.273], [2.988, 6.374, 15.375], [3.262, 4.277, 14.397], [1.861, -0.178, 16.112], [4.627, 4.273, 12.585], [2.86, 8.704, 12.396], [10.199, 3.321, 17.391], [2.116, 8.451, 14.554], [4.314, 10.316, 16.626], [6.615, 5.749, 15.516], [4.531, 10.347, 12.65], [9.646, 8.929, 18.765], [8.413, 5.67, 14.178], [4.199, 9.586, 14.598], [6.133, 0.336, 18.04]]}, "run_times": ["melt and quench of 2 cells with the learned potential PET-MAD, 64 runs (163 atoms): 2,871 to 4,697 s each on 4 vCPUs (AMD EPYC).", "r²SCAN relaxation in VASP, 126 runs (163 atoms): 988 to 4,144 s each on 16 vCPUs (AMD EPYC, Intel Xeon).", "HSE06 single point in VASP, 4 runs (163 atoms): 1,244 to 1,640 s each on 16 vCPUs (AMD EPYC, Intel Xeon)."]}